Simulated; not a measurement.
{"material": "amorphous Sb₃₃As₂₉S₃₈", "family": "infrared chalcogenide glasses", "design": {"base": "S", "second": "Sb", "second_percent": 33, "third": "As", "third_percent": 29, "fourth": null, "fourth_percent": 0}, "nominal_atomic_percent": {"As": 29.0, "S": 38.0, "Sb": 33.0}, "method": "One cell of this glass, which learned potentials quenched from the melt and DFT then relaxed. One cell's values scatter about the glass's. The melts were cooled under a load, which was chosen to bring six trial glasses near their measured densities. So fast a quench leaves more disorder than a real glass has, and the composition may really crystallise or unmix. VASP then calculated the cells in r²SCAN+rVV10 at one k-point, without spin. A cell counts as relaxed if no force is over 0.15 eV/Å. A learned potential proposes how the ions follow a strain or a field, and directions in which it slides are pinned. That can leave one cell's modulus a fifth too high. The moduli are Voigt's averages, an upper bound. Neighbours are counted within 0.4 Å of the sum of their covalent radii but not across four-membered rings, and their means are over the atoms. The mean bond length averages each kind of bond's median. The formation energy is from the elements' crystals and molecules, whose runs had their own cutoff and k-meshes, with no correction. The electrons' responses are plain r²SCAN's. The spectrum is of independent electrons on a finer mesh, with the empty bands raised by HSE06's shift. Tauc's line is fitted where α is 100,000 to 400,000 per cm. The index is at 1550 nm, from that spectrum alone. The index leaves out the defects' absorption, below the Tauc gap or under 0.25 eV in r²SCAN. A nearly gapless cell's index can be a fifth from the others'.", "check_against_measurements": {"summary": "Against measurements on chalcogenide films and glasses, this method's mean error, and its root-mean-square error in a change, were: density 3% low and 4% (32 cases, and 1 with no value); Young's modulus 14% low and 20% (32 cases); index 7% high and 11% (18 cases); dielectric constant κ 4% high and 24% (8 cases, and 2 with no value); Tauc gap 22% low and 29% (27 cases). Over amorphous materials of all sorts, they were 1% high and 2% for 50 bond lengths, and 1% high and 13% for 53 coordination numbers. Between like materials the Tauc gap did no better than predicting no change. There were too few cases to judge dielectric constant κ. No formation energy or thermal conductivity was compared.", "properties": {"density": {"bar": "met", "least_change_taken_as_resolved": "10%"}, "Young's modulus": {"bar": "missed, with an error in a change of 20%, against a bar of 13% and 44% for predicting no change", "least_change_taken_as_resolved": "22%"}, "refractive index": {"bar": "missed, with an error in a change of 11%, against a bar of 3.5% and 22% for predicting no change", "least_change_taken_as_resolved": "13%"}, "mean bond length": {"bar": "missed, with an error in a change of 2.7% among films, against a bar of 2% and 22% for predicting no change", "least_change_taken_as_resolved": "4%"}, "mean coordination number": {"bar": "missed, with an error in a change of 13% (15% among films), against a bar of 10% and 69% for predicting no change", "least_change_taken_as_resolved": "17%"}}, "failed": {"Tauc gap, between like materials": "an error in a change of 29%, against a bar of 9% and 24% for predicting no change"}}, "atoms_in_the_cell": {"As": 29, "S": 38, "Sb": 33}, "density_g_per_cm3": 4.448, "youngs_modulus_gpa": 21.445, "mean_coordination": 2.7, "mean_bond_length_angstrom": 2.531, "formation_energy_ev_per_atom": -0.051, "static_dielectric_constant": 21.845, "refractive_index": 3.483, "tauc_gap_ev": 1.042, "bulk_modulus_gpa": 17.476, "shear_modulus_gpa": 8.277, "electronic_dielectric_constant": 11.421, "hse06_gap_between_levels_at_gamma_ev": 0.86, "failures": [], "structure_from_the_learned_potential": {"cubic_cell_side_angstrom": 13.998, "positions_angstrom": {"As": [[9.785, 1.132, 5.501], [4.408, 1.987, 3.42], [0.189, 12.12, 7.468], [8.819, 7.175, 8.38], [5.567, 2.39, 7.117], [4.76, 3.593, 5.202], [13.76, 5.377, 3.727], [1.761, 7.35, 0.809], [1.827, 10.251, 7.342], [10.956, 10.701, 0.898], [13.397, 7.802, 0.299], [13.213, 9.847, 1.673], [2.534, 8.706, 12.902], [4.055, 10.182, 0.142], [6.134, 8.848, 0.77], [4.4, 3.952, 8.644], [11.386, 10.419, 4.52], [5.596, 9.349, 7.155], [5.79, 0.158, 4.144], [5.611, 11.103, 8.896], [10.45, 3.873, 3.496], [2.197, 5.225, 3.388], [13.426, 11.916, 4.046], [1.971, 5.428, 13.288], [7.11, 6.077, 9.892], [12.401, 10.61, 8.162], [10.632, 11.857, 6.984], [2.301, 3.719, 5.295], [8.657, 2.107, 3.527]], "S": [[6.446, 3.659, 13.901], [13.86, 3.992, 10.452], [11.656, 8.237, 3.775], [10.521, 0.067, 12.844], [4.828, 11.244, 12.346], [10.019, 11.156, 2.963], [1.122, 8.827, 3.902], [8.417, 6.014, 1.905], [5.003, 0.692, 0.686], [7.421, 10.126, 6.022], [1.081, 2.472, 1.484], [6.369, 6.756, 4.766], [4.921, 6.971, 1.157], [11.915, 9.538, 11.79], [2.743, 7.143, 6.742], [9.971, 8.725, 0.697], [12.477, 3.463, 6.822], [9.921, 3.308, 0.005], [2.347, 0.274, 6.352], [3.035, 13.28, 9.565], [12.88, 13.268, 2.301], [2.525, 6.947, 9.846], [7.895, 12.072, 0.212], [3.002, 2.493, 12.301], [7.923, 4.0, 10.344], [8.866, 9.148, 9.405], [10.9, 6.049, 11.567], [5.727, 5.698, 8.114], [0.038, 12.33, 11.206], [8.139, 0.201, 6.716], [6.054, 0.996, 11.169], [9.453, 0.408, 2.307], [2.423, 12.719, 2.792], [0.503, 10.857, 0.108], [11.168, 0.93, 9.121], [9.565, 4.894, 5.283], [12.908, 7.153, 8.563], [6.179, 9.827, 2.795]], "Sb": [[4.706, 13.68, 6.574], [8.396, 0.549, 0.071], [10.547, 2.122, 11.476], [12.414, 13.623, 5.922], [3.158, 3.463, 0.64], [9.315, 13.392, 8.753], [13.528, 7.632, 5.282], [12.79, 2.867, 4.481], [8.468, 11.524, 11.884], [9.542, 8.832, 12.156], [3.25, 7.642, 4.382], [0.264, 8.033, 10.447], [10.025, 3.272, 7.113], [13.376, 5.783, 12.077], [0.872, 13.158, 0.846], [11.757, 11.649, 10.552], [4.057, 0.206, 12.426], [6.2, 5.42, 2.678], [5.671, 3.427, 11.471], [4.846, 12.661, 2.061], [12.12, 5.89, 1.637], [1.984, 4.982, 7.664], [3.053, 10.787, 9.706], [3.897, 6.638, 11.901], [1.889, 1.167, 4.096], [13.363, 2.159, 12.016], [6.415, 9.676, 10.987], [8.384, 5.137, 13.531], [7.884, 8.604, 4.124], [0.661, 13.907, 9.442], [12.664, 3.113, 0.715], [11.017, 5.709, 9.183], [3.833, 10.692, 5.662]]}}, "structure_relaxed_by_dft": {"cubic_cell_side_angstrom": 14.037, "positions_angstrom": {"As": [[9.782, 1.071, 5.597], [4.429, 1.912, 3.418], [0.099, 12.08, 7.518], [8.979, 7.614, 8.276], [5.361, 2.301, 7.203], [4.652, 3.523, 5.28], [13.74, 5.415, 3.77], [1.706, 6.911, 0.746], [1.756, 10.256, 7.505], [11.103, 10.678, 0.739], [13.444, 7.673, 0.188], [13.368, 9.793, 1.527], [2.551, 8.495, 13.098], [3.89, 9.823, 0.588], [6.014, 8.568, 1.074], [4.662, 4.102, 8.65], [11.439, 10.418, 4.365], [5.512, 9.366, 7.364], [5.768, 0.013, 4.105], [5.475, 11.115, 9.186], [10.335, 3.95, 3.607], [2.099, 5.044, 3.499], [13.516, 11.799, 3.894], [2.036, 5.174, 13.007], [7.062, 6.65, 9.647], [12.288, 10.581, 8.106], [10.61, 11.9, 6.846], [2.183, 3.603, 5.479], [8.687, 2.073, 3.633]], "S": [[6.587, 4.196, 14.01], [13.706, 3.95, 10.305], [11.752, 8.266, 3.608], [10.492, 0.12, 12.858], [4.595, 11.182, 12.959], [10.098, 11.168, 2.786], [1.346, 8.627, 3.681], [8.481, 6.409, 2.068], [5.046, 0.762, 0.6], [7.28, 10.298, 6.24], [1.117, 2.286, 1.284], [6.615, 6.839, 5.023], [4.771, 6.803, 1.769], [11.954, 9.569, 11.766], [2.096, 7.091, 6.742], [10.023, 8.75, 0.5], [12.555, 3.387, 6.841], [9.979, 3.487, 0.007], [2.295, 14.028, 6.152], [2.918, 13.395, 9.532], [12.949, 13.204, 2.175], [2.724, 7.146, 9.854], [7.966, 12.176, 0.326], [3.014, 2.006, 12.098], [7.923, 4.736, 10.617], [9.136, 9.556, 9.34], [10.988, 6.24, 11.491], [6.053, 5.71, 7.847], [13.939, 12.421, 11.154], [8.077, 0.32, 6.869], [6.709, 1.458, 11.289], [9.702, 0.507, 2.382], [2.46, 12.827, 2.634], [0.571, 10.833, 13.97], [11.168, 0.848, 9.211], [9.578, 4.896, 5.475], [13.054, 7.148, 8.467], [6.171, 9.816, 2.962]], "Sb": [[4.635, 13.366, 6.472], [8.491, 0.618, 0.214], [10.455, 2.116, 11.386], [12.554, 13.492, 5.832], [3.172, 3.12, 0.335], [9.315, 13.315, 8.731], [13.644, 7.761, 5.201], [12.745, 2.974, 4.443], [8.315, 11.633, 11.971], [9.528, 8.944, 12.012], [3.262, 7.303, 4.551], [0.286, 8.067, 10.388], [10.103, 3.191, 7.225], [13.438, 5.75, 11.994], [0.883, 13.178, 0.675], [11.697, 11.638, 10.497], [4.722, 0.226, 12.196], [6.484, 5.407, 3.005], [5.851, 3.76, 11.58], [4.917, 12.68, 1.899], [12.08, 5.985, 1.69], [2.094, 4.908, 7.886], [2.899, 10.926, 9.873], [3.995, 6.627, 11.904], [1.909, 1.089, 3.972], [13.274, 2.194, 11.964], [6.101, 9.803, 11.461], [8.589, 5.535, 13.714], [7.954, 8.794, 4.375], [0.55, 14.003, 9.394], [12.498, 3.229, 0.613], [11.012, 5.893, 9.108], [3.739, 10.611, 5.758]]}}, "run_times": ["melt and quench on a learned NEP in LAMMPS, and an anneal on PET-MAD-S 1.6, 6 runs (100 atoms): 1,299 to 1,650 s each on 4 vCPUs (AMD EPYC).", "r²SCAN+rVV10 relaxation in VASP, 6 runs (100 atoms): 637 to 1,317 s each on 16 vCPUs (AMD EPYC, Intel Xeon).", "r²SCAN response to a field in VASP, 4 runs (100 atoms): 1,075 to 4,819 s each on 16 vCPUs (AMD EPYC, Intel Xeon).", "r²SCAN+rVV10 force constants in VASP, 4 runs (100 atoms): 522 to 773 s each on 16 vCPUs (AMD EPYC).", "r²SCAN+rVV10 elastic constants in VASP, 6 runs (100 atoms): 693 to 1,270 s each on 16 vCPUs (AMD EPYC, Intel Xeon).", "HSE06 levels in VASP, 4 runs (100 atoms): 178 to 269 s each on 16 vCPUs (AMD EPYC, Intel Xeon).", "r²SCAN optical spectrum in VASP, 4 runs (100 atoms): 422 to 880 s each on 16 vCPUs (AMD EPYC, Intel Xeon)."]}